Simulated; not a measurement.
{"film": "amorphous InGaZnO₄", "defect": "an added water molecule", "series": "Water molecules in amorphous InGaZnO₄, from site to site", "method": "Plane-wave PAW DFT in our DFT code, at the one k-point (¼, ¼, ¼) and at the film's own fixed lattice. r²SCAN found the structures, with the middle of a smooth cutoff at 330 eV in the searches and then at 540 eV. HSE06, DD-PBE0 and HISS are single points at those structures, at 510 eV. DD-PBE0 has 1/ε∞ = 0.276 of exact exchange, by the film's calculated ε∞, and HISS is a double range-separated hybrid. An even number of electrons was relaxed without spin, and then tested for a lower magnetic state in r²SCAN, but not in the hybrids. \"HSE06, relaxed\" is no single point, but has each structure converged again in HSE06. At each charge DFT relaxed starting structures about the site. Where a first round of those gave a form of the wanted sort, with an even number of electrons, a learned potential proposed more. The lowest form of that sort was taken, which needn't be the lowest in the cell. Where hops were searched, it then settled, step by step, into any lower minimum that it reaches with its charge kept, either over less than 0.2 eV or, if that minimum is no hop away, by a way no higher than its lowest hop. The film wasn't annealed about it. Only the neutral molecule was searched, whole or split into two hydroxyls. For those, each H in turn was also tried on every O within 6 Å of the chosen one, so they needn't be neighbours. The first starts lay within about 3.5 Å of the chosen O, and were followed wherever they relaxed to. No dispersion correction was added, which would lower a molecule's energy in the film. Its turning and rattling are treated as harmonic vibrations, which is crude in a wide void. A formation energy counts from the free molecule at rest. The edges are from a 2×2×2 mesh through Γ. Electrons that spread over more than a quarter of the atoms are the band's, and give no value. Atoms' charges and spins, lengths and harmonic wavenumbers are r²SCAN's, the last with all but the defect's own atoms held. A free energy adds the ideal gases, those atoms' modes and an O₂'s spin states, less the chosen O's three modes for each O of the film that those atoms include or replace, and no other change in the film's vibrations or edges. To see whether the glass itself had relaxed, each of r²SCAN's forms was undone and relaxed, which can miss a gain. A form one hop away wasn't, and may include one. It's the end of a hop that was recorded, and others may end lower. In, Ga and Zn count as bonded to O, F or N within 2.65, 2.35 and 2.5 Å, and to Cl within 0.35 more. Two anions are bonded within 2.1 Å, or 2.3 with Cl. A metal's count of O leaves out an added O₂. Its bond to O is broken or made if it passes that length by 0.15 Å on both sides. Coordinates are in Å from the middle of the defect's anions, or from the O that has most of a lone hole, as are a form's distances to the chosen site and to other forms. The film's change leaves out any atom that is added or taken out, with its bonds.", "film's_making": "The film is modelled by 8 cubic, periodic and stoichiometric cells of 168 atoms, with no surface and no hydrogen of their own. A learned potential cooled each from a melt, at 10 K/ps from 1,900 to 700 K, at no pressure. r²SCAN relaxed the cells to zero pressure, though a cube keeps a shear stress of about 1 GPa, and aged them: it put a vacancy (neutral, and +2) or a proton at each O, or a hydride beside each metal atom, relaxed, undid that and relaxed again, and kept any form that was over 0.04 eV lower with no O–O or metal–metal bond. A wider search can still find lower ones. A sputtered or ALD film isn't made so, and its structure may differ.", "known_errors": "At 30 sites of ten such defects in three compositions, r²SCAN's search was repeated with up to twice the starts and other random shakes. Of their 55 forms, 51 kept their energy within 0.05 eV. The other four differed by 0.3 to 0.5 eV (20 to 35% of r²SCAN's mean gap), two each way, so a search can miss a lower form. In cells four times as large, relaxed again in r²SCAN at the lower cutoff and with no new search, 55 formation energies moved by 0.13 eV, and 39 levels by 0.12 (root mean squares; both about 9% of that gap). Those of charged added O, of two holes and of two trapped electrons moved by up to 0.5. At the same structures, 16 r²SCAN levels differed in VASP by 0.04 eV, and 47 formation energies by 0.08 (root mean squares; 3 and 6% of that gap).", "lab_check": "No energy or level of this defect in an amorphous film was compared with a measurement, so those and their trends with composition are unchecked. In crystals, the enthalpies of making Zn(OH)₂, GaOOH and In(OH)₃ from their metals' oxides and water vapour were compared with measured ones, at 298 K and with r²SCAN's harmonic modes. HSE06's were 20% off (0.14 eV for each H₂O; a root mean square), within our bar of 0.2 eV, DD-PBE0's 19%, HISS's 18% and r²SCAN's 6%. HSE06's changes between metals were off by 97% of the measured changes (0.2 eV), which misses our bar of 50%, mostly as it binds GaOOH's water too weakly. The other hybrids' were about as far off, and r²SCAN's by 25%.", "cell": {"atoms": "In24 Ga24 Zn24 O96", "side_Å": 12.92, "film's_density_g/cm³": 5.84}, "site": "cell 3, site 118, an O that was chosen beside its cell's widest void, though its defect then led to a lower form of the cell", "cell's_gap_eV": {"r²SCAN": 1.22, "HSE06": 2.35, "DD-PBE0": 3.3, "HISS": 3.25, "HSE06, relaxed": 2.42}, "charges": [{"charge": "0", "starting_structures": "177", "it_is": "two hydroxyls", "its_anions": [{"atom": "O", "its_metals_(and_how_many_O_each_has)": "Ga at 1.83 Å (4 O), Zn at 1.92 Å (4 O)", "Bader_charge_e": -1.3}, {"atom": "O", "its_metals_(and_how_many_O_each_has)": "Ga at 1.91 Å (5 O), In at 2.11 Å (6 O)", "Bader_charge_e": -1.3}], "hydrogen": [{"nearest_O_Å": 1.026, "next_O_Å": 1.54, "between_those_O_Å": 2.55, "nearest_O's_metals": "Ga at 1.83 Å (4 O), Zn at 1.92 Å (4 O)", "other_H_Å": 5.677, "Bader_charge_e": 0.63}, {"nearest_O_Å": 0.973, "next_O_Å": 2.04, "between_those_O_Å": 2.89, "nearest_O's_metals": "Ga at 1.91 Å (5 O), In at 2.11 Å (6 O)", "other_H_Å": 5.677, "Bader_charge_e": 0.63}], "from_the_chosen_site_Å": 2.98, "film's_change": {"furthest_move": "O by 1.08 Å", "move_over_0.5_Å": "2 O, 2 Ga and 1 Zn", "bonds_broken": "1 In–O, 2 Ga–O and 3 Zn–O", "bonds_made": "2 Ga–O and 1 Zn–O"}, "atoms_within_3.5_Å_xyz": "Ga -0.54 0.23 -0.87; O 0.65 -1.19 -0.59; O 0.10 1.42 0.42; O -2.29 0.40 -0.12; H -0.32 -1.74 1.69; O -1.41 -1.08 -2.04; Ga -0.64 -2.54 -0.80; O 0.31 -1.35 2.40; O -0.31 1.35 -2.40; In 2.00 1.63 1.27; Ga 2.45 -1.52 -0.43; O -1.40 -2.51 0.90; O 3.06 0.05 0.25; H 0.34 2.07 -2.47; Ga 0.10 3.25 -0.09; In -2.33 1.88 1.33", "its_own_atoms'_wavenumbers_cm⁻¹": [3586, 2560, 1368, 996, 917, 637, 576, 478, 444, 393, 212, 141], "formation_energy_eV": {"r²SCAN": -1.5, "HSE06": -1.31, "DD-PBE0": -1.4, "HISS": -1.7, "HSE06, relaxed": -1.31}, "to_add_for_a_free_energy_eV": {"against": "0.01 bar of H₂O", "100 °C": 0.82}, "lowest_form_of_the_other_sort": {"it_is": "a whole molecule", "its_anions": [{"atom": "O", "its_metals_(and_how_many_O_each_has)": "In at 2.29 Å (6 O)", "Bader_charge_e": -1.27}], "hydrogen": [{"nearest_O_Å": 0.991, "next_O_Å": 1.72, "between_those_O_Å": 2.69, "nearest_O's_metals": "In at 2.29 Å (6 O)", "other_H_Å": 1.598, "Bader_charge_e": 0.63}, {"nearest_O_Å": 1.001, "next_O_Å": 1.62, "between_those_O_Å": 2.59, "nearest_O's_metals": "In at 2.29 Å (6 O)", "other_H_Å": 1.598, "Bader_charge_e": 0.63}], "from_the_chosen_site_Å": 4.17, "film's_change": {"furthest_move": "Zn by 0.73 Å", "move_over_0.5_Å": "1 Zn and 1 O", "bonds_broken": "2 In–O and 1 Zn–O", "bonds_made": "1 Zn–O"}, "atoms_within_3.5_Å_xyz": "O 0.00 0.00 0.00; H 0.44 -0.37 -0.81; H 0.39 -0.48 0.79; In 1.06 1.99 0.41; O 0.64 -1.04 2.29; O 1.39 -0.65 -2.21; O 2.73 0.69 -0.02; O -0.99 2.61 0.75; O -3.01 0.48 -0.22; Ga -2.87 -0.98 1.03; O 1.18 1.67 2.46; O -2.27 0.33 2.33; Ga 2.59 0.74 -1.87; Ga 0.06 -2.71 1.84; Ga -2.56 1.78 1.05; O 1.53 2.27 -1.84; O -0.94 1.05 -3.04; O -1.76 -2.35 1.64; In -0.44 0.70 3.29", "its_own_atoms'_wavenumbers_cm⁻¹": [3210, 3011, 1623, 1062, 963, 689, 296, 254, 235], "formation_energy_eV": {"r²SCAN": -0.94, "HSE06": -0.69, "DD-PBE0": -0.74, "HISS": -0.87, "HSE06, relaxed": -0.69}, "to_add_for_a_free_energy_eV": {"against": "0.01 bar of H₂O", "100 °C": 0.85}}}], "two_hydroxyls_over_the_whole_molecule_eV": {"r²SCAN": -0.57, "HSE06": -0.62, "DD-PBE0": -0.66, "HISS": -0.83, "HSE06, relaxed": -0.62}, "notes": ["Adding this defect and undoing it lowered the cell by 0.48 eV in r²SCAN, so the search began again from the lower cell, in which the chosen O may have moved, and all values are counted from that.", "At charge 0, the film doesn't go back once the defect is undone, but in r²SCAN stays 0.18 eV over where it began."], "note_on_the_runs": "A run of rough relaxations has up to four, with the time of all and the steps of the longest.", "run_times": ["rough r²SCAN relaxations of a search, in our DFT code, 96 runs (168 to 171 atoms): 67 to 3,058 s each on 4 vCPUs (AMD EPYC, Intel Xeon).", "relaxations with a learned potential, and not DFT, 2 runs (171 atoms): 7 to 8 s each on one shared H100.", "r²SCAN relaxation and single point, in our DFT code, 6 runs (168 to 171 atoms): 157 to 645 s each on 8 vCPUs (AMD EPYC, Intel Xeon).", "single points in HSE06, DD-PBE0, HISS, with the search for lower states, in our DFT code, 3 runs (168 to 171 atoms): 44 to 53 s each on one H100.", "HSE06 relaxation and single point, in our DFT code, 3 runs (168 to 171 atoms): 27 to 35 s each on one H100.", "r²SCAN force constants by finite differences, in our DFT code, 3 runs (168 to 171 atoms): 378 to 1,234 s each on 8 vCPUs (AMD EPYC, Intel Xeon).", "the molecule H₂O in each method, with its modes, in our DFT code (3 atoms): 145 s on 8 vCPUs (AMD EPYC).", "single points in r²SCAN, HSE06, DD-PBE0, HISS, with the search for lower states, in our DFT code (168 atoms): 142 s on one H100.", "single points in HSE06, with the search for lower states, in our DFT code (168 atoms): 39 s on one H100."]}